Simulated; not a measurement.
{"formula": "LaPd3Se4", "space_group": "Pm-3n", "property": "electric field gradients and quadrupole couplings", "method": {"name": "r²SCAN", "program": "dft", "known_error": "In our tests on 74 crystals, 83 quadrupole couplings of various elements lay typically 10% from the measured ones, and within 25% four times in five, though small ones can be far off."}, "notes": ["The gradients are for atoms at rest. Vzz is the tensor's principal value of largest size."], "structure": {"cell": {"a": 7.079}, "sites": [["La", "2a", 0, 0, 0], ["Pd", "6c", 0.25, 0, 0.5], ["Se", "8e", 0.25, 0.25, 0.25]], "relaxed_in": "r²SCAN", "starting_structure": "a calculated one, made by putting other elements into a structure from the Materials Project or the Crystallography Open Database and relaxing it with the learned potential PET-OMat"}, "values": {"sites": {"La": {"Vzz_1e21_V_per_m2": 0.0}, "Pd": {"Vzz_1e21_V_per_m2": null}, "Se": {"Vzz_1e21_V_per_m2": -27.3, "asymmetry": 0.0, "Vzz_axis": "along ⟨111⟩"}}}, "ground_state": {"method": "r²SCAN", "program": "dft", "energy_above_hull_meV_per_atom": 0, "magnetic_order": "none"}, "notes_on_the_results": {"notes": ["In 10²¹ V/m², Vzz comes out as −3.17 (asymmetry 0.00) at Pd. That isn't given as a value, since it's what is left of large parts that cancel, on which our codes have disagreed.", "Among the atoms of Se, Vzz lies along 4 different directions.", "By Löwdin's projections, Se's p orbital along the axis of Vzz holds 1.63 electrons, and the two across it 1.42 each on average. These counts move charge from anions to cations, so they compare only between sites with like neighbours, and to about 0.03 electron. In our tests such counts followed large changes of a gradient, but not always those of about 10%."]}, "run_times": {"this_property": ["r²SCAN single point with electric field gradients (16 atoms, 9×9×9 k-mesh): 6 s on 16 vCPUs (AMD EPYC).", "r²SCAN single point with electric field gradients (16 atoms, 256 k-points): 34 s on 4 vCPUs (Intel Xeon).", "r²SCAN single point (16 atoms, 256 k-points): 41 s on 4 vCPUs (Intel Xeon).", "Together these used 6.6 vCPU-minutes."]}}